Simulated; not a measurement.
{"formula": "InAlP2", "space_group": "I-42d", "property": "an insulator's gap by self-consistent GW, with excitons in the screening", "method": {"name": "QSGW with the vertex, starting from the crystal as relaxed in r²SCAN", "program": "VASP 6.6.1; our DFT code", "as_run": ["QSGW with the vertex, by VASP on top of our DFT code's G₀W₀, on the structure that r²SCAN relaxed in our DFT code, without spin–orbit coupling or phonons. Starting from HSE06, the levels and orbitals are iterated in both G and the screening, first plainly and then with the attraction between electrons and holes in the screening."], "by_quantity": ["band gap, least direct gap: QSGW with the vertex"], "in_general": "Quasiparticle self-consistent GW, with a vertex that adds the attraction between electrons and holes to its screening, and so removes most of plain QSGW's excess. A like method missed measured gaps by 0.3 eV on average over 101 crystals (Großmann and colleagues, 2025). Spin–orbit coupling and phonons, which both narrow gaps, are left out. Our DFT code calculates the first step and VASP the further cycles. Our own scripts extrapolate the first step in plane waves and k-points, add the cycles' change, corrected for their coarse mesh, and interpolate onto denser bands.", "caveats": ["The real crystal is zinc blende with In and Al at random. This is an ordered model of it, of the chalcopyrite type."]}, "notes": ["QSGW with the vertex, by VASP on top of our DFT code's G₀W₀, on the structure that r²SCAN relaxed in our DFT code, without spin–orbit coupling or phonons. Starting from HSE06, the levels and orbitals are iterated in both G and the screening, first plainly and then with the attraction between electrons and holes in the screening.", "The attraction between electrons and holes makes the electrons screen more strongly, and that is what narrows the gap."], "caution": "Some of these results are doubtful; see the notes after them.", "values": {"band_gap_by_QSGW_with_the_vertex_in_eV": 2.61, "least_direct_gap_by_QSGW_with_the_vertex_in_eV": 2.61}, "structure": {"cell": {"a": 5.691, "c": 11.327}, "sites": [["In", "4a", 0, 0, 0], ["Al", "4b", 0, 0, 0.5], ["P", "8d", 0.2773, 0.25, 0.125]], "relaxed_in": "r²SCAN", "starting_structure": "a calculated one from the Alexandria database"}, "notes_on_the_results": {"notes": ["Band gap by QSGW with the vertex: 2.61 eV, direct, at Γ.", "Between the two edge states HSE06 gives a gap of 2.35 eV, one step of GW from it gives 2.69, QSGW gives 2.80 and QSGW with the vertex gives 2.61.", "Spin–orbit coupling changes r²SCAN's gap by under 0.02 eV, which isn't included."], "on_the_method": {"caveats": ["The vertex's step is from 8 k-points, with 26 filled bands and 48 empty ones. The numerical error is about ±0.17 eV, its largest part from the cycles' basis."], "uncertainty_of_the_calculation": {"band gap": "0.17 eV"}}}, "run_times": {"this_calculation": ["Our DFT code, G₀W₀@HSE06 quasiparticle energies with their ground state, 2 runs (8 atoms, 442 bands, 100 eV screening cutoff): 37 s (16 k-points) and 68 s (32 k-points) on 4 vCPUs (AMD EPYC).", "Our DFT code, G₀W₀@HSE06 quasiparticle energies with their ground state (8 atoms, 108 k-points, 442 bands, 100 eV screening cutoff): 71 s on 16 vCPUs (AMD EPYC).", "Our DFT code, G₀W₀@r²SCAN quasiparticle energies with their ground state, 4 runs (8 atoms, 4 k-points): from 11 s (442 bands, 100 eV screening cutoff) to 67 s (1,788 bands, 260 eV screening cutoff) on 4 vCPUs (AMD EPYC), summing to 2.1 min.", "Our DFT code, r²SCAN single point with band energies, 2 runs (8 atoms, 75 k-points): 5 s (bands at 17 k-points) and 7 s (bands at 5 k-points) on 4 vCPUs (AMD EPYC).", "Our DFT code, r²SCAN+SOC single point with band energies (8 atoms, 75 k-points, with a search for the band edges over many further k-points): 10 s on 16 vCPUs (AMD EPYC)."]}}